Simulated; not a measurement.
{"formula": "Ca2RhIrZn", "space_group": "Imm2", "property": "orbital make-up of the electronic states", "method": {"name": "r²SCAN, with Löwdin's projections of the states", "program": "our DFT code", "known_error": "In our tests on 61 crystals, our DFT code and VASP agreed within 0.05 eV on a centre and 1 point on a share nine times in ten, but another choice of orbitals often changes a share by 10 to 60% of itself, and typically moves a centre by 0.1 eV, or by 0.3 for an early metal's d and 0.7 for a metal's p."}, "notes": ["Our DFT code projects the states on free atoms' orbitals, made orthogonal by Löwdin's method, and our own script averages over energy, so counts and shares are approximate.", "A shell's centre is the mean energy of the middle 80% of its filled states, over all its element's atoms, and its marks are the means around their 10% and 90% points. Its count includes its share of the bonds, so a formally empty shell has one too.", "In our tests against measurement (in arXiv:1505.05245 and arXiv:2007.11150), r²SCAN put the d states of Zn and Cd 1.6 to 3.2 eV too high.", "Energies are from the Fermi level, and states are counted down to −12 eV, or −17 for Zn 3d. A shell may have gaps between its marks, so its centre is a mean and needn't be a level. Weight in a distant band can pull a mark far out, and the centre too.", "Densities of states are of both spins, and are converged to about 5%, except beside narrow peaks and in dips. Those at the Fermi level are averaged over about 0.1 eV, so beside a steep edge they take in its tail.", "The rest of the states lies in shells that aren't named, such as most elements' outer s, or in no orbital, as between the atoms. Most metals' empty p shells aren't projected on, so their neighbours' counts and shares take in part of that weight.", "The empty d shell of Ca is projected on for the shares, and not for the counts.", "The d shell of Ca is wide enough to take in part of the neighbours' states, so its weight at the Fermi level can be too high.", "These states are calculated without spin–orbit coupling, which would split Ir 5d.", "The remaining notes are on the crystal's structure and ground state.", "The magnetic orders were compared without spin–orbit coupling, which is strong on Rh, and can change which is lowest."], "caution": "The crystal's structure or ground state is in some doubt; see the notes after the results.", "structure": {"cell": {"a": 4.246, "b": 8.829, "c": 5.417}, "sites": [["Ca", "4d", 0, 0.3014, 0], ["Rh", "2a", 0, 0, 0.2654], ["Ir", "2a", 0, 0, 0.7375], ["Zn", "2b", 0, 0.5, 0.4977]], "relaxed_in": "r²SCAN", "starting_structure": "a calculated one from the Open Quantum Materials Database"}, "values": {"filled_shells": {"Rh 4d": {"electrons_per_atom": 8.8, "centre_eV": -2.16, "lower_mark_eV": -3.6, "upper_mark_eV": -0.9}, "Ir 5d": {"electrons_per_atom": 8.6, "centre_eV": -2.25, "lower_mark_eV": -3.7, "upper_mark_eV": -0.9}, "Zn 3d": {"electrons_per_atom": 10.0, "centre_eV": -7.12, "lower_mark_eV": -7.3, "upper_mark_eV": -6.9}}, "states_at_the_fermi_level_per_eV_per_atom": 0.47, "mean_states_per_eV_per_atom_in_ranges_from_the_fermi_level": {"−1.5 to 0 eV": 0.66, "−0.3 to 0 eV": 0.53, "0 to 0.3 eV": 0.59, "0 to 1.5 eV": 0.52}, "shares_at_the_fermi_level_percent": {"Rh 4d": 30, "Ir 5d": 29, "Ca 3d": 14, "Zn 3d": 1, "the rest": 26}, "states_at_the_fermi_level_per_eV_per_atom_of_its_element": {"Ca 3d": 0.16, "Rh 4d": 0.71, "Ir 5d": 0.68, "Zn 3d": 0.018}}, "ground_state": {"method": "r²SCAN", "program": "our DFT code", "energy_above_hull_meV_per_atom": 24, "magnetic_order": "ferromagnetic", "kind_of_order_is_decided_in_this_method": false}, "notes_on_the_results": {"notes": ["Within 1.5 eV of the Fermi level the density of states, per eV and atom and averaged over about 0.1 eV, is highest (1.66) at the lower end of that range. Within 1.5 eV of the Fermi level it is lowest (0.44) at +0.45 eV.", "The remaining notes are on the crystal's structure and ground state.", "The magnetic order is undecided, since the lowest states are too close to rank with confidence. DFT often gives a metal weak moments that the real one lacks, so this one's may not be real.", "Spin–orbit coupling takes the ground state's density of states at the Fermi level from 0.47 to 0.60 per eV per atom.", "Spin–orbit coupling takes the ground state's largest spin moment from 0.31 to 0.11 μB."]}, "run_times": {"this_property": ["Our DFT code, r²SCAN single point with density of states, 2 runs (5 atoms, 9×9×9 k-mesh, 17×17×17 k-mesh for the density of states, spin-polarised): 77 to 82 s each on 16 vCPUs (AMD EPYC).", "Of these, the runs added for the analysis of the shells (methods run: r²SCAN) used 21 vCPU-minutes.", "Of these, the runs added for the analysis of the Fermi level (methods run: r²SCAN) used 22 vCPU-minutes.", "A calculation may also rest on runs that weren't added for it."]}}